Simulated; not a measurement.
{"formula": "Sr2ZnS3", "space_group": "Pnma", "property": "point defect", "of": {"defect": "Sr vacancy", "site": ["Sr", "4c", 0.2424, 0.25, 0.9579]}, "method": {"name": "r²SCAN supercell at one k-point, searched from several starting structures in PBEsol, corrected for its size, and set against HSE06's band edges", "program": "VASP 6.6.1, with our DFT code for the band edges and the permittivity, and pydefect 0.10.1 for the correction"}, "notes": ["At a charge of 0 or above, the vacancy's holes can bond the anions around it in many ways. So further starting structures brought those anions together, or moved one towards the empty site. The most promising new structures, if any, were also relaxed in r²SCAN, and count where it finds them clearly lower. A still lower one isn't ruled out.", "The remaining notes are on the crystal's structure and ground state.", "The gap in r²SCAN is typically 20 to 30% too narrow, by our tests."], "caution": "Some of these results are doubtful; see the notes after them.", "structure": {"cell": {"a": 8.481, "b": 4.072, "c": 16.438}, "sites": [["Sr", "4c", 0.0804, 0.25, 0.2149], ["Sr", "4c", 0.2424, 0.25, 0.9579], ["Zn", "4c", 0.128, 0.25, 0.6338], ["S", "4c", 0.0061, 0.25, 0.4006], ["S", "4c", 0.1812, 0.25, 0.7737], ["S", "4c", 0.3737, 0.25, 0.5719]], "relaxed_in": "r²SCAN", "starting_structure": "a calculated one from the Materials Project"}, "values": {"host_band_gap_eV": 3.38, "stable_charges": [2, 0, -2], "further_charges_may_be_stable": true, "transition_levels": [{"charges": "+2/0", "above_valence_band_eV": 0.66, "below_conduction_band_eV": 2.72}, {"charges": "0/-2", "above_valence_band_eV": 1.02, "below_conduction_band_eV": 2.36}], "formation_energy_with_fermi_level_at_valence_band_top_eV": {"+4": 0.93, "+2": 0.58, "+1": 1.91, "0": 1.9, "-2": 3.94}, "formation_energy_with_fermi_level_in_mid_gap_eV": 0.56, "growth_for_these_energies": {"favours_the_defect": "most", "chemical_potentials_from_elements_at_0_K_eV": {"Sr": -4.93}, "in_equilibrium_with": ["the phases into which the crystal would decompose, in its place", "elemental S", "solid SrS from the Materials Project"]}, "opposite_growth": {"chemical_potentials_from_elements_at_0_K_eV": {"Sr": -2.96}, "in_equilibrium_with": ["the phases into which the crystal would decompose, in its place", "elemental Zn", "solid SrS from the Materials Project", "solid ZnS from the Materials Project"], "adds_to_formation_energy_eV": 1.96}}, "ground_state": {"method": "r²SCAN", "program": "our DFT code", "energy_above_hull_meV_per_atom": 36, "magnetic_order": "none"}, "notes_on_the_results": {"notes": ["Charges from +4 to −2 were calculated, in a supercell of 96 atoms whose images lie 11.8 Å apart. There, at one mean-value k-point, away from Γ, VASP relaxed 49 defect structures with PBEsol, and then, with r²SCAN, the best at each charge that the defect held. A relaxation stops, often at its first step in the second functional, once it is predicted to gain under 4 meV more in the first or 8 meV in the second, and that gain is counted. One that runs out of steps may have up to 50 meV left. The size correction (after Kumagai and Oba) uses a static permittivity of 11.5 to 12.2 by axis. Of two sites it is on the one that is lowest at a charge of −2, by 0.35 eV in PBEsol. Its other charges were started only there, and on another site its levels may differ.", "Aligned by the mean electrostatic potential, HSE06's valence-band top lies 0.43 eV below r²SCAN's, and its conduction-band bottom 0.16 eV above r²SCAN's, whose gap is 2.79 eV with the supercell's settings. Unless it is said below, a deep level stays put while those edges move, so its depth changes by that edge's shift.", "The level (+2/0) takes more than one electron at once (negative U), and there the charge +1 lies 0.67 eV higher. The level (0/−2) takes more than one electron at once, but there the charge −1 lies 0.07 eV higher with its hole self-trapped (and its self-interaction taken out), so near that a negative U isn't shown.", "At a charge of −2, its 7 nearest S (at first 2.94 to 3.23 Å away) move about 0.1 Å outwards. At a charge of 0, one S atom nearby moves 1.0 Å towards the site, and then has 1 S at 2.12 Å and 1 Zn at 2.39 Å, while one other S atom moves 1.0 Å towards the site. At a charge of +2, one S atom nearby moves 2.5 Å, into the empty site, and then has 2 S at 2.08 Å.", "At a charge of +4 it or the atoms near it can rearrange, but the best such structure that was found misses being stable by 0.35 eV where it comes nearest: one S atom nearby moves 3.8 Å, into the empty site, and then has 3 S at 2.07 to 2.15 Å.", "These energies put the crystal 36 meV per atom above its competing phases of other formulas, so it is taken as level with them, which narrows the chemical potentials' range or fixes them.", "The following capture's numbers are only for information, and aren't settled, since one of its two states is never stable. At a charge of −1 the defect can capture an electron from the conduction-band bottom, which frees 2.43 eV. The atoms then move, by 3.2 amu^½ Å in mass-weighted distance, and give 0.61 eV to phonons, so the emission peaks at 1.82 eV. Of that relaxation, 0.17 eV is the correction for the cell's size, mostly for the ions' polarisation beyond it. The motion and its forces are only those within the cell. By the forces that set off that motion, the phonons' mean energy is 25 meV, and so the Huang–Rhys factor is 25. That makes the band 0.29 eV wide at half its height in the cold, and 0.43 eV at 300 K. The two states' parabolas cross 1.4 eV up, which is the classical barrier to capture without light. Any error in HSE06's gap passes into these energies. This capture is at the level (−1/−2), 0.95 eV above the valence-band top and 2.43 eV below the conduction-band bottom. That isn't among the levels above, since the state at a charge of −1 misses being stable by 0.07 eV where it comes nearest. In that state the hole traps itself. 68% of its orbital is on one S, with 7% on another S nearby. The first S's bond to Zn, of 2.29 Å, lengthens by 0.06 Å, and its 4 bonds to Sr, of 2.89 to 3.09 Å, lengthen by between 0.03 and 0.34 Å. The S moves 0.25 Å relative to those neighbours.", "With the Fermi level at the valence-band top, the formation energy is 2.99 eV at a charge of −1. By these runs that charge is never stable.", "With the Fermi level less than 1.41 eV below the conduction-band bottom its energy is below zero, so it would form until it had pushed the Fermi level back.", "Only the nearest neighbours are listed, so longer bonds may be left out. HSE06 often makes so wide a gap too narrow, by a few tenths of an eV or, in the widest, by over 2 eV, so levels may lie further from one edge or both than is given, and one just inside the true gap may be missed. The edges' error also passes into the formation energies of charged states, and of those with a shallow or localised carrier."], "on_the_method": {"known_error": "This sort of defect wasn't checked systematically, but donors' levels deeper than 0.1 eV were 0.4 eV from measured ones on average, and anion vacancies' 0.6 eV; formation energies were 0.5 eV off for Schottky and Frenkel pairs, nearly all in halides, and a like calculation of neutral oxygen vacancies was 0.8 eV off."}}, "run_times": {"this_property": ["Our DFT code, r²SCAN single point (24 atoms, 16 k-points): 11 s on 4 vCPUs (AMD EPYC 9R45).", "Our DFT code, HSE06 single point (24 atoms, 24 k-points): 1.8 min on 32 vCPUs (AMD EPYC).", "Our DFT code, r²SCAN single point with band energies (24 atoms, 32 k-points, bands at 4 k-points): 33 s on 4 vCPUs (AMD EPYC).", "Our DFT code, r²SCAN DFPT Γ-point phonons, permittivity and Born charges with their ground state (24 atoms, 30 k-points, further k-points of its own for the field's response): 2.3 min on 16 vCPUs (AMD EPYC).", "pydefect, finite-size charge corrections, 51 runs: 2 to 10 s each on 4 vCPUs, summing to 2.5 min.", "Its runs, timed or not, include those on the perfect crystal, and any on an element, but not those behind its hull of competing phases."]}}